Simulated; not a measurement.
{"formula": "Ta3N5", "space_group": "Cmcm", "property": "elastic stiffness", "method": {"name": "r²SCAN, from the stresses under strains of about 1% with the atoms relaxed, at 0 K", "program": "dft", "known_error": "In our tests of r²SCAN on semiconductors and insulators without moments, the bulk modulus was typically 6% from the measured one (167 crystals), and the shear modulus 4%, mostly too high (57)."}, "notes": ["The constants are the independent ones, in Voigt's notation, with x along a and y in the plane of a and b.", "The first three moduli are a polycrystal's, as Hill's means of Reuss's and Voigt's bounds, and they give the sound speeds and the Debye temperature. The hydrostatic bulk modulus is a single crystal's, in the limit of zero pressure. The minimum conductivity is Cahill's estimate of what vibrations alone would carry in the same solid fully disordered, at high temperature, and isn't the crystal's.", "An elastically stable crystal can still have unstable vibrations.", "The values leave out spin–orbit coupling.", "The remaining notes are on the crystal's structure and ground state.", "The gap in r²SCAN is typically 20 to 30% too narrow, by our tests."], "structure": {"cell": {"a": 3.873, "b": 10.261, "c": 10.296}, "sites": [["Ta", "4c", 0, 0.1968, 0.25], ["Ta", "8f", 0, 0.1333, 0.56], ["N", "4c", 0, 0.763, 0.25], ["N", "8f", 0, 0.047, 0.1188], ["N", "8f", 0, 0.3079, 0.0741]], "relaxed_in": "r²SCAN", "starting_structure": "a measured one from the Crystallography Open Database"}, "values": {"bulk_modulus_GPa": 260, "shear_modulus_GPa": 109, "young_modulus_GPa": 286, "poisson_ratio": 0.32, "elastically_stable": true, "elastic_constants_GPa": {"C11": 420, "C12": 219, "C13": 178, "C22": 430, "C23": 137, "C33": 423, "C44": 125, "C55": 133, "C66": 63.5}, "density_g_per_cm3": 9.95, "hydrostatic_bulk_modulus_GPa": 259, "bulk_modulus_bounds_GPa": [259, 260], "shear_modulus_bounds_GPa": [104, 114], "universal_anisotropy_index": 0.48, "bulk_over_shear_modulus": 2.39, "young_moduli_along_x_y_z_GPa": [279, 311, 341], "linear_compressibilities_along_x_y_z_per_TPa": [1.07, 1.3, 1.49], "longitudinal_sound_speed_km_per_s": 6.38, "transverse_sound_speed_km_per_s": 3.31, "mean_sound_speed_km_per_s": 3.7, "debye_temperature_K": 471, "minimum_lattice_thermal_conductivity_W_per_m_K": 1.3}, "measured": ["Measured: density 9.85 g/cm³."], "ground_state": {"method": "r²SCAN", "program": "dft", "energy_above_hull_meV_per_atom": 0, "magnetic_order": "none"}, "run_times": {"this_property": ["r²SCAN relaxation in a fixed cell for the elastic constants, 7 runs (16 atoms, 80 k-points): from 9 s (2 steps) to 29 s (6 steps) on 16 vCPUs, summing to 2.8 min."]}}